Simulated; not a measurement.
{"formula": "MgSiAsP", "space_group": "Cc", "property": "point defect", "of": {"defect": "As on P's site"}, "method": {"name": "DD-RSH-CAM supercell at one k-point, with the atoms held where r²SCAN left them after a search in PBEsol, and corrected for its size", "program": "VASP 6.6.1, with our DFT code for the band gap and the permittivities, and pydefect 0.10.1 for the correction", "known_error": "This sort of defect wasn't checked systematically, but donors' levels deeper than 0.1 eV were 0.4 eV from measured ones on average, and anion vacancies' 0.2 eV."}, "notes": ["Charges from +2 to −2 were calculated, in a supercell of 48 atoms whose images lie 10.5 Å apart. There, at one mean-value k-point, away from Γ, VASP relaxed 14 defect structures with PBEsol, and then, with r²SCAN, the best at each charge that the defect held. A relaxation stops, often at its first step in the second functional, once it is predicted to gain under 4 meV more in the first or 8 meV in the second, and that gain is counted. One that runs out of steps may have up to 50 meV left. The size correction (after Kumagai and Oba) uses a static permittivity of 10.4 to 10.7 by axis.", "An electron that might trap itself beside it wasn't sought. Only the nearest neighbours are listed, so longer bonds may be left out.", "The remaining notes are on the crystal's structure and ground state.", "The gap in r²SCAN is typically 20 to 30% too narrow, by our tests."], "structure": {"cell": {"a": 8.232, "b": 8.232, "c": 6.594, "beta": 127.78}, "sites": [["Mg", "4a", 0, 0.1317, 0], ["Si", "4a", 0.0118, 0.3802, 0.4996], ["As", "4a", 0.1519, 0.1429, 0.7494], ["P", "4a", 0.1127, 0.3969, 0.2502]], "relaxed_in": "r²SCAN", "starting_structure": "a calculated one from the Open Quantum Materials Database"}, "values": {"host_band_gap_eV": 2.01, "stable_charges": [0], "transition_levels": []}, "ground_state": {"method": "r²SCAN", "program": "our DFT code", "energy_above_hull_meV_per_atom": 2, "magnetic_order": "none"}, "notes_on_the_results": {"notes": ["VASP then ran DD-RSH-CAM on one of the defect's structures and on the perfect cell, with the atoms held. Those are the states that were stable in r²SCAN or might become so, and the hybrid hasn't tested any other charge. The valence-band top is the perfect cell's highest level, moved by r²SCAN's step from its k-point to the true top, and the gap of 2.0 eV is DD-RSH-CAM's by our DFT code. DD-RSH-CAM's share of exact exchange falls from 100% at short range to 12% at long range, which is the inverse of the crystal's electronic permittivity, and is half way between at 0.4 Å.", "The defect is neutral at every Fermi level, with no level found in the gap. No positive state was found to be stable in the gap. No negative state was found to be stable in the gap.", "Counting from the valence-band top, the study from r²SCAN's energies, in HSE06's gap of 1.9 eV, has no level in the gap.", "At a charge of 0, it has 2 Si at 2.35 Å and 2 Mg at 2.60 Å, where P had 2 Si at 2.26 Å and 2 Mg at 2.55 Å."]}, "run_times": {"this_property": ["Our DFT code, r²SCAN DFPT permittivity and Born charges with their ground state (8 atoms, 80 k-points, further k-points of its own for the field's response): 27 s on 16 vCPUs (AMD EPYC).", "Our DFT code, RPA@r²SCAN dielectric matrix at one q-point with its ground state (8 atoms, 4 k-points, 737 empty bands, 150 eV screening cutoff): 37 s on 16 vCPUs (AMD EPYC).", "Our DFT code, DD-RSH-CAM single point (8 atoms, 60 k-points): 44 s on 16 vCPUs (AMD EPYC).", "Our DFT code, DD-RSH-CAM's screened stand-in single point with band energies (8 atoms, 60 k-points, bands at 4 k-points): 59 s on 16 vCPUs (AMD EPYC).", "Our DFT code, r²SCAN single point (8 atoms, 60 k-points): 7 s on 4 vCPUs (AMD EPYC).", "Our DFT code, HSE06 single point with band energies (8 atoms, 60 k-points, bands at 4 k-points): 65 s on 16 vCPUs (AMD EPYC).", "Our DFT code, r²SCAN single point with band energies (8 atoms, 5×5×5 k-mesh, bands at 4 k-points): 13 s on 4 vCPUs (AMD EPYC).", "Our DFT code, r²SCAN DFPT Γ-point phonons, permittivity and Born charges with their ground state (8 atoms, 80 k-points, further k-points of its own for the field's response): 46 s on 16 vCPUs (AMD EPYC).", "pydefect, finite-size charge corrections, 14 runs: 1 to 3 s each on 4 vCPUs (AMD EPYC), summing to 25 s.", "Its runs, timed or not, include those on the perfect crystal, and the semilocal search for the defect's structures."]}}